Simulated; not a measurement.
{"formula": "YTaSi", "space_group": "P4/nmm", "property": "magnetic ground state among collinear orders", "method": {"name": "r²SCAN", "program": "dft", "known_error": "On metals with no moment on V to Ni or in an f shell in our tests, it told rightly whether a magnet has a net moment or is an antiferromagnet in 4 of 7, gave moments to 7 of 18 that have no magnetic order, and made weak magnets' moments several times too large. Its competing phases and elements may have used any of our builds. Put on one zero, their energies agreed within 0.13 meV per atom in nine of ten, but about one magnetic run in fifty ended in another state."}, "notes": ["The moments are spins alone, and a site's is that within a sphere whose radius is about 0.4 of its atom's shortest bond.", "The values with spin–orbit coupling rest on a further run, with no atom moved and the spins started along c. All the others leave it out.", "The polarisation is averaged over about 0.1 eV.", "r²SCAN can give a metal moments that are too large, or that the real one lacks, and can choose the wrong order."], "caution": "Some of these results are doubtful; see the notes after them.", "values": {"magnetic_order": "ferromagnetic", "kind_of_order_is_decided_in_this_method": true, "net_moment_μB_per_formula_unit": 0.65, "magnetisation_T": 0.12, "site_moments_μB": {"Y": 0.22, "Ta": 0.03}, "spin_polarisation_at_fermi_level_percent": 23, "with_spin_orbit": {"sizes_of_spin_moments_μB": {"Y": 0.21}, "net_spin_moment_μB_per_formula_unit": 0.62}, "without_it_on_the_same_k_points": {"sizes_of_spin_moments_μB": {"Y": 0.21}, "net_spin_moment_μB_per_formula_unit": 0.63}, "list_of_orders": [{"order": "parallel spins", "energy_meV_per_magnetic_atom": 0}, {"order": "spins opposed in all of the Y–Y pairs at 6.19 Å", "energy_meV_per_magnetic_atom": 4.0}, {"order": "no moments", "energy_meV_per_magnetic_atom": 90}]}, "structure": {"origin_choice": 2, "cell": {"a": 3.988, "c": 7.819}, "sites": [["Y", "2c", 0.25, 0.25, 0.3525], ["Ta", "2a", 0.75, 0.25, 0], ["Si", "2c", 0.25, 0.25, 0.7653]], "relaxed_in": "r²SCAN", "starting_structure": "a calculated one from the Open Quantum Materials Database"}, "ground_state": {"method": "r²SCAN", "program": "dft", "energy_above_hull_meV_per_atom": 0}, "notes_on_the_results": {"notes": ["By their coarse meshes of k-points, the list's energies can be several meV off.", "This is the lowest state found from eight collinear starts. The list's distances and energies, per Y, are from rougher runs with fewer k-points, on the structure relaxed from parallel spins. With the full k-points, and relaxed only where that promised a gain, the best other state lies 10.0 meV per Y higher."]}}